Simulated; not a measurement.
{"material": "amorphous SiO₂/largely crystalline HfO₂ with an oxide layer of 75% Ge and 25% Sc", "family": "dipole layers between amorphous silica and largely crystalline hafnia", "design": {"dopant": "Ge", "codopant": "Sc", "share": 25}, "added_cations_1e14_per_cm2": {"Ge": 5.44, "Sc": 1.81}, "method": "Learned potentials made this structure. NEP89 quenched the two films, and PET-MAD relaxed them, and then, with every mass set to 25 u, melted the middle of the stack at 5000 K, held it at 3200 K for 4.5 ps, cooled it to 1400 K in 9 ps and then to 100 K, and relaxed it. r²SCAN at 500 eV (PAW, Γ point, dipole correction) then relaxed it for up to 12 steps, towards 0.12 eV/Å. Atoms tagged 0 stayed where the potentials put them, and those tagged 2 moved as one body. The undoped stacks' and crystalline oxides' values were calculated beforehand in the DFT code, with the same PAW files. A threshold shift is the vacuum step of a blank, which is the same stack with a layer of HfO₂, less this stack's.", "check_against_measurements": "This method missed its check: for six elements, differences between mean shifts were 0.32 V off, where 0.25 was allowed and predicting no change gives 0.44. That supports a large change's direction, and not its size. The other quantities are unchecked. No measured shift was compared for Ge. Measured with Sc alone, in other stacks: −0.05 V for a whole film of its oxide, with fixed charge taken out (Adachi et al., ECS Transactions 11(4), 157, 2007).", "limits": "There is no silicon channel, gate metal or fixed charge, and the layer was put at the interface by hand. The potentials have no explicit long-range electrostatics. PET-MAD's energies favour large dipoles more than r²SCAN's do, so it probably exaggerates differences between layers. The slab's free faces can set its gap. The melt's height is fixed by an assumed volume for each oxide, which the added thickness mostly repeats.", "note": "This is one small glass. Its step scatters from glass to glass by 0.6 to 1.2 V, depending on the layer, so only the mean of many is a prediction. A state's shares are as the DFT code divides it among the atoms, and another division would give other shares.", "zero_of_the_shifts": "The blank only adds HfO₂ to HfO₂, which should shift nothing, yet its vacuum step lies 0.26 ± 0.05 V from that of the stack with no layer, for an unknown cause. So the zero of these shifts is unsure by about that much, and those from the blank were mostly more negative than the measured ones. This layer's mean shift is negative from the blank and positive from the stack with no layer, so the calculation doesn't show which way it moves a threshold.", "threshold_shift_of_all_cells_V": {"mean": -0.176, "standard_error": 0.079, "cells": 125, "mean_from_the_stack_with_no_layer": 0.093}, "r2SCAN": {"vacuum_step_hafnia_less_silica_eV": -1.923, "slab_gap_eV": 3.941, "highest_filled_state_shares": {"Si": 0.01, "O": 0.95, "Hf": 0.01, "Sc": 0.02, "Ge": 0.02}, "lowest_empty_state_shares": {"Si": 0.0, "O": 0.44, "Hf": 0.49, "Sc": 0.0, "Ge": 0.06}, "threshold_shift_V": 0.443, "largest_force_left_eV_per_angstrom": 0.102, "dopants": {"Ge": {"effective_coordination_number": 4.11, "oxygen_bond_angstrom": 1.755, "share_of_its_oxygens_on_Si": 0.3, "share_of_its_oxygens_on_Hf": 0.57}, "Sc": {"effective_coordination_number": 4.4, "oxygen_bond_angstrom": 2.037, "share_of_its_oxygens_on_Si": 0.25, "share_of_its_oxygens_on_Hf": 0.5}}, "Si_O_Si_bridges": 41, "oxygens_on_one_Si": 14, "O_O_bonds": 0}, "structure_from_the_learned_potentials": {"cell_angstrom": [10.5, 10.5, 29.0], "elements": "Si O Si O O O O O O Si O O Si O O O Si O O O Si O O O Si O O O O O Si O Si Si Si Si Si Si O O O O O Si Si O O O Si O O Si O Si Si O O Si O Si O O O O Si O O O O O Si O O Hf O O O O O O O O Hf Hf O Hf O O Hf O O O O O O O O O Hf Hf Hf Hf Hf Hf Hf O Hf O O O O O Hf Hf Hf Hf O O O Hf O O O Hf O O O Hf O O O O O Hf Hf O O O O Hf O Hf O O O O Sc Ge O O O O O O O O Ge O Ge O Ge Ge Sc O Ge O O", "tags": "00101001100001000111111100000101000011100011011011010110011001000110111021122122111211212121211222121211122111121121221122221122221212211212122111111111111111111111111", "positions_angstrom": [[4.132, 8.754, 5.931], [2.688, 8.373, 5.23], [0.655, 7.522, 13.953], [7.721, 10.191, 6.292], [10.217, 8.859, 13.91], [3.812, 10.216, 6.539], [1.936, 1.716, 6.05], [3.606, 3.007, 12.728], [3.48, 9.397, 12.368], [5.612, 3.394, 6.643], [0.353, 2.418, 8.14], [10.269, 0.332, 6.646], [8.254, 7.881, 8.467], [9.493, 2.791, 10.31], [8.756, 3.938, 7.902], [3.432, 5.638, 8.35], [9.342, 2.672, 8.733], [2.257, 1.699, 10.703], [4.188, 9.551, 15.04], [4.623, 2.724, 10.254], [2.977, 9.445, 13.941], [4.71, 4.318, 14.643], [8.718, 3.512, 12.725], [1.288, 6.344, 9.901], [0.407, 1.832, 6.601], [3.043, 1.366, 8.319], [9.001, 9.326, 8.45], [4.945, 4.82, 6.22], [0.233, 7.231, 5.551], [0.581, 6.681, 12.544], [9.237, 6.753, 5.989], [3.185, 8.044, 9.908], [8.638, 3.799, 6.275], [2.546, 6.866, 8.974], [3.883, 5.871, 6.794], [1.753, 7.31, 6.077], [0.607, 5.705, 11.231], [8.924, 4.364, 14.095], [4.284, 10.498, 10.189], [9.83, 2.774, 5.774], [2.514, 5.866, 5.899], [5.71, 3.415, 8.247], [5.516, 5.504, 9.954], [4.483, 2.826, 14.049], [7.04, 8.724, 6.073], [8.597, 5.929, 13.9], [3.542, 2.254, 15.344], [8.46, 1.379, 8.255], [5.725, 3.865, 9.798], [7.759, 8.262, 12.866], [4.424, 7.41, 6.819], [6.309, 6.776, 10.655], [5.634, 8.903, 5.269], [7.326, 6.824, 13.408], [8.668, 3.896, 11.149], [9.16, 6.843, 7.612], [8.917, 5.226, 5.562], [3.619, 1.462, 9.853], [7.671, 7.241, 9.846], [3.354, 1.25, 6.751], [6.888, 8.104, 7.595], [9.528, 5.276, 10.97], [7.098, 3.296, 5.978], [4.581, 2.198, 6.239], [8.854, 0.055, 7.405], [6.322, 6.978, 14.666], [5.441, 8.126, 10.933], [1.863, 7.658, 7.696], [7.596, 9.924, 18.237], [7.16, 3.715, 10.566], [4.073, 9.024, 10.874], [8.114, 7.74, 5.327], [9.15, 1.443, 23.716], [6.667, 1.282, 18.403], [0.37, 6.705, 15.333], [6.341, 1.441, 23.766], [9.15, 4.946, 23.714], [0.986, 2.282, 13.191], [1.411, 3.192, 21.955], [3.906, 8.442, 23.717], [0.142, 1.352, 19.867], [1.888, 4.201, 16.199], [1.318, 8.329, 18.53], [10.445, 10.19, 23.343], [8.934, 1.47, 18.031], [4.724, 3.594, 19.799], [3.901, 1.448, 23.712], [5.421, 5.43, 19.543], [7.778, 1.443, 22.244], [6.182, 4.808, 16.741], [3.942, 6.691, 21.758], [10.449, 8.464, 20.048], [9.156, 8.444, 23.717], [7.813, 8.165, 19.996], [4.962, 0.284, 17.706], [3.898, 4.946, 23.718], [6.34, 4.941, 23.768], [3.936, 3.199, 21.758], [1.082, 2.328, 15.112], [5.195, 6.692, 23.343], [3.436, 0.377, 16.315], [2.529, 4.943, 22.242], [0.267, 5.268, 16.667], [9.239, 6.759, 19.711], [3.82, 6.603, 19.602], [6.661, 3.193, 21.954], [10.448, 6.692, 23.339], [9.83, 1.531, 15.305], [2.698, 1.49, 19.889], [5.288, 1.454, 19.899], [7.992, 1.341, 20.193], [9.187, 3.191, 21.76], [3.866, 4.435, 16.42], [9.105, 3.082, 19.426], [7.778, 4.943, 22.243], [3.947, 10.322, 19.502], [9.19, 10.191, 21.759], [1.091, 4.943, 23.765], [2.17, 8.058, 14.109], [9.412, 10.322, 19.574], [1.09, 1.441, 23.77], [6.347, 8.444, 23.769], [6.664, 10.191, 21.951], [5.19, 3.193, 23.341], [8.499, 4.961, 20.094], [4.068, 3.275, 18.001], [6.666, 6.694, 21.957], [5.198, 10.191, 23.342], [1.414, 10.193, 21.955], [3.94, 10.189, 21.76], [10.3, 6.722, 18.068], [9.19, 6.694, 21.757], [0.551, 3.61, 18.764], [2.533, 8.444, 22.243], [2.527, 1.443, 22.244], [9.023, 4.273, 17.355], [3.008, 4.836, 20.182], [1.417, 6.694, 21.949], [2.34, 6.657, 18.253], [10.441, 3.191, 23.343], [1.675, 1.559, 17.127], [7.782, 8.443, 22.244], [1.097, 8.441, 23.766], [2.725, 8.512, 20.122], [7.92, 10.073, 15.137], [5.735, 1.89, 13.783], [9.22, 0.172, 16.531], [8.644, 9.575, 13.577], [6.88, 1.953, 16.46], [10.356, 9.657, 17.828], [5.117, 8.489, 19.303], [7.077, 7.341, 17.381], [7.773, 3.658, 14.972], [6.688, 6.12, 12.104], [4.306, 6.434, 16.706], [2.072, 0.181, 14.647], [2.055, 2.842, 11.985], [10.319, 4.152, 14.874], [6.698, 8.469, 18.632], [2.672, 9.776, 17.923], [7.465, 3.618, 16.79], [5.979, 6.494, 16.275], [7.582, 1.592, 14.27], [1.507, 4.405, 11.504], [1.409, 2.07, 18.796], [7.048, 3.264, 18.672], [8.422, 0.56, 12.765]]}, "structure_after_r2SCAN": {"cell_angstrom": [10.5, 10.5, 29.0], "elements": "Si O Si O O O O O O Si O O Si O O O Si O O O Si O O O Si O O O O O Si O Si Si Si Si Si Si O O O O O Si Si O O O Si O O Si O Si Si O O Si O Si O O O O Si O O O O O Si O O Hf O O O O O O O O Hf Hf O Hf O O Hf O O O O O O O O O Hf Hf Hf Hf Hf Hf Hf O Hf O O O O O Hf Hf Hf Hf O O O Hf O O O Hf O O O Hf O O O O O Hf Hf O O O O Hf O Hf O O O O Sc Ge O O O O O O O O Ge O Ge O Ge Ge Sc O Ge O O", "tags": "00101001100001000111111100000101000011100011011011010110011001000110111021122122111211212121211222121211122111121121221122221122221212211212122111111111111111111111111", "positions_angstrom": [[4.132, 8.754, 5.931], [2.688, 8.373, 5.23], [0.819, 7.297, 14.001], [7.721, 10.191, 6.292], [10.295, 8.582, 14.165], [3.812, 10.216, 6.539], [1.936, 1.716, 6.05], [3.616, 2.903, 12.799], [3.54, 9.38, 12.251], [5.612, 3.394, 6.643], [0.353, 2.418, 8.14], [10.269, 0.332, 6.646], [8.254, 7.881, 8.467], [9.528, 2.729, 10.306], [8.756, 3.938, 7.902], [3.432, 5.638, 8.35], [9.342, 2.672, 8.733], [2.361, 1.556, 10.724], [4.325, 9.357, 14.873], [4.666, 2.679, 10.268], [3.087, 9.316, 13.812], [4.865, 4.115, 14.65], [8.802, 3.402, 12.686], [1.322, 6.348, 9.94], [0.407, 1.832, 6.601], [3.043, 1.366, 8.319], [9.001, 9.326, 8.45], [4.945, 4.82, 6.22], [0.233, 7.231, 5.551], [0.622, 6.503, 12.589], [9.237, 6.753, 5.989], [3.258, 8.027, 9.854], [8.638, 3.799, 6.275], [2.546, 6.866, 8.974], [3.883, 5.871, 6.794], [1.753, 7.31, 6.077], [0.664, 5.606, 11.224], [9.048, 4.144, 14.099], [4.413, 10.445, 10.085], [9.83, 2.774, 5.774], [2.514, 5.866, 5.899], [5.71, 3.415, 8.247], [5.548, 5.461, 9.967], [4.661, 2.643, 13.984], [7.04, 8.724, 6.073], [8.632, 5.704, 14.006], [3.864, 1.955, 15.313], [8.46, 1.379, 8.255], [5.757, 3.828, 9.8], [7.872, 8.023, 12.926], [4.424, 7.41, 6.819], [6.37, 6.708, 10.675], [5.634, 8.903, 5.269], [7.383, 6.6, 13.462], [8.711, 3.835, 11.135], [9.16, 6.843, 7.612], [8.917, 5.226, 5.562], [3.696, 1.401, 9.822], [7.708, 7.203, 9.849], [3.354, 1.25, 6.751], [6.888, 8.104, 7.595], [9.583, 5.206, 10.958], [7.098, 3.296, 5.978], [4.581, 2.198, 6.239], [8.854, 0.055, 7.405], [6.349, 6.714, 14.715], [5.506, 8.058, 10.957], [1.863, 7.658, 7.696], [7.842, 9.432, 18.153], [7.204, 3.668, 10.55], [4.173, 8.987, 10.791], [8.114, 7.74, 5.327], [9.422, 0.916, 23.579], [6.912, 0.782, 18.255], [0.739, 6.417, 15.355], [6.613, 0.914, 23.629], [9.422, 4.419, 23.576], [1.012, 2.142, 13.091], [1.683, 2.665, 21.817], [4.178, 7.915, 23.58], [0.369, 0.868, 19.736], [2.093, 3.747, 16.108], [1.522, 7.822, 18.372], [10.717, 9.663, 23.205], [9.143, 0.991, 17.874], [5.033, 3.065, 19.695], [4.173, 0.921, 23.575], [5.671, 4.918, 19.456], [8.05, 0.916, 22.106], [6.378, 4.38, 16.721], [4.214, 6.164, 21.62], [10.699, 7.948, 19.919], [9.428, 7.917, 23.579], [8.067, 7.679, 19.916], [5.202, -0.207, 17.577], [4.17, 4.419, 23.58], [6.612, 4.414, 23.63], [4.208, 2.672, 21.62], [1.292, 1.968, 14.988], [5.467, 6.166, 23.206], [3.671, 0.071, 16.277], [2.801, 4.417, 22.104], [0.525, 4.886, 16.614], [9.451, 6.25, 19.583], [4.032, 6.05, 19.367], [6.933, 2.666, 21.816], [10.72, 6.166, 23.201], [10.034, 1.251, 15.243], [2.934, 0.959, 19.785], [5.544, 0.91, 19.772], [8.25, 0.832, 20.056], [9.459, 2.664, 21.622], [4.041, 4.014, 16.437], [9.352, 2.588, 19.313], [8.05, 4.416, 22.105], [4.186, 9.789, 19.37], [9.462, 9.664, 21.622], [1.363, 4.416, 23.627], [2.305, 7.92, 13.971], [9.656, 9.819, 19.448], [1.362, 0.915, 23.633], [6.619, 7.917, 23.631], [6.936, 9.665, 21.813], [5.462, 2.666, 23.203], [8.728, 4.454, 19.993], [4.308, 2.743, 17.912], [6.938, 6.167, 21.819], [5.47, 9.664, 23.204], [1.686, 9.666, 21.817], [4.212, 9.662, 21.622], [10.402, 6.346, 17.902], [9.462, 6.167, 21.619], [0.798, 3.153, 18.7], [2.805, 7.917, 22.106], [2.799, 0.916, 22.106], [9.259, 3.822, 17.337], [3.268, 4.313, 20.026], [1.689, 6.168, 21.811], [2.385, 6.023, 18.092], [10.713, 2.664, 23.206], [1.907, 1.129, 17.044], [8.054, 7.916, 22.107], [1.369, 7.914, 23.628], [2.971, 7.938, 19.943], [8.048, 9.836, 15.143], [5.923, 1.778, 13.574], [9.575, -0.25, 16.368], [8.78, 9.319, 13.6], [7.006, 1.598, 16.371], [10.625, 9.207, 17.724], [5.37, 7.998, 19.203], [7.376, 6.844, 17.349], [7.971, 3.329, 14.969], [6.74, 5.993, 12.112], [4.566, 6.032, 16.971], [2.199, 0.03, 14.55], [2.118, 2.745, 11.944], [10.466, 3.951, 14.827], [6.956, 7.991, 18.566], [2.911, 9.288, 17.785], [7.678, 3.213, 16.779], [6.182, 6.062, 16.304], [7.696, 1.324, 14.25], [1.598, 4.304, 11.411], [1.654, 1.613, 18.721], [7.253, 2.773, 18.622], [8.615, 0.296, 12.768]]}, "run_times": ["melt and quench of 2 cells with the learned potential PET-MAD, 64 runs (167 atoms): 2,068 to 11,118 s each on 4 vCPUs (AMD EPYC, Intel Xeon).", "r²SCAN relaxation, 128 runs (167 atoms): 99 to 1,210 s each on 16 vCPUs (AMD EPYC, Intel Xeon).", "HSE06 single point, 4 runs (167 atoms): 429 to 736 s each on 16 vCPUs (AMD EPYC)."]}